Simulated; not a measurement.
{"formula": "Pb3ZrTi2O9", "space_group": "Cm", "property": "surface energy and band edges", "of": {"face": "(1 1 -2)", "terminations": ["PbO (out of PbTiO), with half a plane of O at 0.54 Å and TiO at 1.05 Å beneath it as cut", "half a plane of O, with Ti (out of PbTiO) at 0.42 Å and O at 0.81 Å beneath it as cut"]}, "method": {"name": "r²SCAN on a slab", "program": "dft"}, "notes": ["The cut isn't flat, but goes round some atoms.", "The slab's two sides differ, so its energy and stress are their means, and any pair of numbers is in the order of the terminations.", "The slab is bare and stoichiometric. A learned potential (PET-OMat) chose its cut.", "The values leave out spin–orbit coupling.", "The remaining notes are on the crystal's structure and ground state.", "The gap in r²SCAN is typically 20 to 30% too narrow, by our tests."], "caution": "Some of these results are doubtful; see the notes after them.", "values": {"mean_surface_energy_J_per_m2": null, "ionisation_energy_eV": null, "electron_affinity_eV": null}, "structure": {"cell": {"a": 10.277, "b": 5.603, "c": 7.035, "beta": 85.87}, "sites": [["Pb", "2a", 0, 0, 0], ["Pb", "2a", 0.3346, 0, 0.3257], ["Pb", "2a", 0.6577, 0, 0.6918], ["Zr", "2a", 0.976, 0, 0.4957], ["Ti", "2a", 0.3055, 0, 0.8242], ["Ti", "2a", 0.6511, 0, 0.1651], ["O", "2a", 0.1192, 0, 0.6615], ["O", "2a", 0.4409, 0, -0.0332], ["O", "2a", 0.7878, 0, 0.3039], ["O", "4b", 0.0345, 0.2623, 0.297], ["O", "4b", 0.1962, 0.2527, -0.0254], ["O", "4b", 0.358, 0.2449, 0.6414]], "relaxed_in": "r²SCAN", "starting_structure": "a calculated one from the Materials Project", "slab": {"atoms": 90, "thickness_A": 16.9, "surface_cell": {"a": 5.85, "b": 12.32, "gamma": 85.7}}}, "ground_state": {"method": "r²SCAN", "program": "dft", "energy_above_hull_meV_per_atom": 20, "magnetic_order": "none"}, "notes_on_the_results": {"notes": ["As cut, the slab has an electric field inside, from a polar cut or from charge that passes between its sides, and it wasn't relaxed. Another termination of this face needn't have one. Such a field tilts a slab's levels, and makes its energy depend on its thickness. So its figures are unreliable, and none is given as a value.", "The cut breaks 15.3 Pb–O (2.44 to 2.88 Å), 5.6 Ti–O (1.96 to 2.05 Å) and 1.4 Zr–O (2.09 Å) bonds per nm², besides 2.8 Pb–O (2.94 to 2.95 Å) contacts, for the two new faces together."], "on_the_method": {"known_error": "None applies, since it gives no value."}}, "run_times": {"this_property": ["The learned potential PET-OMat, first guess at the structure, which DFT may not use (15 atoms): 10 s on 4 vCPUs (Intel Xeon).", "The learned potential PET-OMat, screening and relaxations of candidate slabs, 6 runs (at most 128 atoms): from 49 s (1 face) to 21 min (13 faces) on 16 vCPUs, summing to 37 min.", "r²SCAN single point, 25 runs: from 14 s (30 atoms, 36 k-points) to 13 min (150 atoms, 35 k-points, cell with vacuum) on 16 vCPUs, summing to 68 min.", "r²SCAN single point, 4 runs (15 atoms): from 19 s (72 k-points) to 25 s (84 k-points) on 4 vCPUs (AMD EPYC), summing to 84 s.", "r²SCAN single point (180 atoms, 30 k-points, cell with vacuum): 11 min on 32 vCPUs (Intel Xeon).", "r²SCAN single point with band energies, 2 runs (15 atoms, bands at 1 k-point): 11 s (36 k-points) and 15 s (48 k-points) on 4 vCPUs (AMD EPYC).", "HSE06 single point with band energies (15 atoms, 48 k-points, bands at 4 k-points): 28 s on 16 vCPUs (AMD EPYC).", "Together these used 35 vCPU-hours.", "These runs were for 9 cuts of its faces together."]}}